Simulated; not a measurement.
{"formula": "Cs2CoTeO6", "space_group": "C2/m", "property": "orbital make-up of the electronic states", "method": {"name": "r²SCAN+U (U = 2.3 eV on Co), with Löwdin's projections of the states", "program": "our DFT code", "known_error": "In our tests on eleven compounds of Cr to Ni, VASP's U, which acts on other orbitals than our DFT code's, gave the d states 1 to 9 points more of the valence edge, in one made the lowest empty state another band's, and moved the d states' centre up by up to 0.4 eV and the anion's p down by up to 0.6 in the five where those were compared, while another choice of orbitals often changes a share by 10 to 60% of itself."}, "notes": ["Our DFT code projects the states on free atoms' orbitals, made orthogonal by Löwdin's method, and our own script averages over energy, so counts and shares are approximate.", "A shell's centre is the mean energy of the middle 80% of its filled states, over all its element's atoms, and its marks are the means around their 10% and 90% points. Its count includes its share of the bonds, so a formally empty shell has one too.", "What a shell has below the lowest energy that is counted, as in the 2s bands of N, O and F, is left out, so its count can be short.", "Energies are from the valence-band top, and states are counted down to −12 eV, or −17 for Cs 5p and Te 5s. A shell may have gaps between its marks, so its centre is a mean and needn't be a level. Weight in a distant band can pull a mark far out, and the centre too.", "The U lowers the filled states of the shell that it acts on and raises the empty ones, so these figures depend on its size.", "The shares of the highest filled and the lowest empty state are means over any states that are degenerate with them. Those within 0.3 eV can differ, since a flatter band nearby can outweigh that state.", "The rest of the states lies in shells that aren't named, such as most elements' outer s, or in no orbital, as between the atoms. Most metals' empty p shells aren't projected on, so their neighbours' counts and shares take in part of that weight.", "The empty d shell of Cs isn't projected on, so the other atoms' shares take in part of that weight.", "These states are calculated without spin–orbit coupling, which would split Cs 5p and Te 5p.", "The remaining notes are on the crystal's structure and ground state.", "In our tests on oxides, the gap in r²SCAN with a U missed measured ones by 0.5 eV on average, and was about as often too wide as too narrow.", "r²SCAN+U can choose the wrong magnetic order, or give one to a crystal that really has none.", "With a U, an order of the d orbitals can distort a crystal far more than it really does."], "caution": "The crystal's structure or ground state is in some doubt; see the notes after the results.", "structure": {"cell": {"a": 11.197, "b": 6.448, "c": 5.097, "beta": 90.1}, "sites": [["Cs", "4i", 0.3327, 0, 0.7993], ["Co", "2a", 0, 0, 0], ["Te", "2c", 0, 0, 0.5], ["O", "4i", 0.1298, 0, 0.2517], ["O", "8j", 0.0639, 0.1938, 0.758]], "relaxed_in": "r²SCAN+U (U = 2.3 eV on Co)", "starting_structure": "a calculated one from the Alexandria database"}, "values": {"filled_shells": {"Cs 5p": {"electrons_per_atom": 6.0, "centre_eV": -6.25, "lower_mark_eV": -6.6, "upper_mark_eV": -5.3}, "Co 3d": {"electrons_per_atom": 7.0, "centre_eV": -3.51, "lower_mark_eV": -5.7, "upper_mark_eV": -1.2}, "Te 5s": {"electrons_per_atom": 0.7, "centre_eV": -9.09, "lower_mark_eV": -9.5, "upper_mark_eV": -6.2}, "Te 5p": {"electrons_per_atom": 1.2, "centre_eV": -4.89, "lower_mark_eV": -6.3, "upper_mark_eV": -2.8}, "O 2p": {"electrons_per_atom": 5.0, "centre_eV": -2.28, "lower_mark_eV": -5.3, "upper_mark_eV": -0.5}}, "shares_within_0.3_eV_of_the_valence_band_top_percent": {"O 2p": 99, "the rest": 1}, "shares_within_0.3_eV_of_the_conduction_band_bottom_percent": {"Co 3d": 61, "O 2p": 35, "Te 5p": 1, "the rest": 3}, "shares_of_the_highest_filled_state_percent": {"O 2p": 99, "Co 3d": 1}, "shares_of_the_lowest_empty_state_percent": {"Co 3d": 84, "O 2p": 11, "Te 5p": 2, "the rest": 2}, "other_spins_edge_below_the_valence_band_top_eV": 0.05, "other_spins_edge_above_the_conduction_band_bottom_eV": 0.06, "top_and_bottom_have_opposite_spins": false}, "ground_state": {"method": "r²SCAN+U", "program": "our DFT code", "energy_above_hull_meV_per_atom": 41, "magnetic_order": "ferromagnetic", "kind_of_order_is_decided_in_this_method": false}, "notes_on_the_results": {"notes": ["The highest energy at which Cs 5p holds most of the states is −5.87 eV, with no empty range between that and the next filled states.", "The remaining notes are on the crystal's structure and ground state.", "The crystal's structure is within 0.1 Å of space group P-3m1.", "The crystal's relaxation began in space group P-3m1 with 10 atoms in the primitive cell, and didn't keep that symmetry.", "The magnetic order is undecided, since the lowest states are too close to rank with confidence.", "The electrons with a U may settle in several states, and this is the lowest that a search found in this cell."]}, "run_times": {"this_property": ["Our DFT code, r²SCAN+U single point with density of states (10 atoms, 5×5×5 k-mesh, 1,100-point k-mesh for the density of states, spin-polarised): 29 s on 16 vCPUs (AMD EPYC)."]}}